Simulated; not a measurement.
{"film": "amorphous In–Ga–Zn oxide (In:Ga:Zn = 5:1:3)", "defect": "one H in an oxygen vacancy", "method": "Plane-wave PAW DFT in VASP 6.6.1, with the potentials In_d, Ga_d_GW, Zn, O and H, at 450 eV, in a periodic amorphous cell of about 72 metal atoms, made self-consistent at the one k-point (¼, ¼, ¼). Each run begins with a rough one in PBEsol, which in a charged cell gives a BRMIX warning, as it starts from neutral atoms. Every run is a single point at a structure that r²SCAN relaxed in our DFT code, in a cell that a learned potential had quenched. A defect's structure is a minimum from a search about one site. It needn't be the lowest there, nor its charge the stable one. The cell has one defect for about 100 O, and a uniform background cancels any charge. Its O are matched to the perfect film's by the least movement, which also names any vacant site, and a distance from the defect is from the nearest of that site and its H. r²SCAN and LAK are meta-GGAs, and HSE06 is a screened hybrid. A shift is a core electron's binding energy, as XPS sees it, less its element's mean in the perfect cell. An initial-state shift has no hole, and is that of the depth of r²SCAN's 1s level, for the metals too. A shift with the hole comes from the cost in total energy of taking an electron from one atom's O 1s, In 3d, Ga 2p or Zn 2p shell and out of the cell, while the valence electrons relax, without spin, and the atoms and the other core electrons are held. That cost less the 1s level's depth is set against its mean over eight O, or two atoms of that metal, drawn at random from the perfect cell, and the difference is added to the initial-state shift. A defect's cell is aligned with the perfect one on the levels of the half of the atoms that lie furthest from the defect. The atoms described are any hydroxyl's O, the nearest metal to any H on metal and, where electrons are trapped, the nearby metal or pair of metals whose spheres gain most s electrons in r²SCAN. Beside an H, those must also match the metals that hold the electrons in our DFT code. If that leaves no O or no metal, the most changed one is added, which is that within 4 Å whose 1s level the defect moves most, up or down. In, Ga and Zn count as bonded to O within 2.65, 2.35 and 2.5 Å, and to H within 2.45, 2.2 and 2.25, and H to O within 1.3.", "film's_making": "The film is modelled by 6 cubic, periodic and stoichiometric cells of 168 atoms, with no surface and no hydrogen of their own. A learned potential cooled each from a melt, at 10 K/ps from 1,900 to 700 K, at no pressure. 2 more of this film's cells were dropped for beginning to crystallise. r²SCAN relaxed the cells to zero pressure, though a cube keeps a shear stress of about 1 GPa, and aged them: it put a vacancy (neutral, and +2) or a proton at each O, or a hydride beside each metal atom, relaxed, undid that and relaxed again, and kept any form that was over 0.04 eV lower with no O–O or metal–metal bond. A wider search can still find lower ones. A sputtered or ALD film isn't made so, and its structure may differ.", "known_errors": "An initial-state shift can have the wrong sign beside a defect: in our first 450 or so defects, r²SCAN's hole added 0.4 to 1.0 eV at a hydroxyl, and took 0.3 to 1.0 eV from a metal with trapped electrons, 0.2 ± 0.1 from a hydride's metal and 0.1 ± 0.2 from an O beside a vacancy. Beside a charged defect that was alone, with no free carriers, the shifts would be roughly 0.2 eV higher for each positive charge and lower for each negative one, which can be 100% of them, and that isn't added. The few drawn atoms leave the zero of the shifts with a hole unsure by about 0.04 eV, or 8% of a shift of 0.5 eV. In five defects' cells, a cutoff of 600 eV or four k-points moved r²SCAN's shifts by at most 0.01 eV, or 2% of their mean size. Between gases, such shifts were within about 5% of those of PySCF with all electrons, though each metal had only two or three gases. No larger cell was tried, and no second code has repeated a film.", "lab_check": "Against hydroxyls' measured O 1s shifts in eight crystalline hydroxides and oxyhydroxides, r²SCAN's were 14% (0.16 eV) off on average, mostly too small, which passes our bar of 25%. LAK's and HSE06's were 12% off. In amorphous InGaZnO₄, ZnGa₂O₄ and ZnAl₂O₄, seven separations of O 1s from a metal's line, less the same in that metal's own oxide, were 92% (0.23 eV) off in r²SCAN, which misses that bar, though the sources themselves scatter by 0.1 to 0.3 eV. The shifts of metal–metal bonds in GaSe and InSe had the right sign and were 33% too small, but are too few for a test. No shift at a vacancy or a hydride was checked.", "series": "XPS shifts: single H atoms in oxygen vacancies in amorphous In–Ga–Zn oxide (In:Ga:Zn = 5:1:3)", "cell": {"name": "cell 3, site 105", "atoms_with_no_defect": "In40 Ga8 Zn24 O96", "side_Å": 12.96, "film's_density_g/cm³": 6.31}, "charge": "−1", "hydrogen_is": "H on metal", "metals_about_the_vacant_site_in_the_perfect_film": "GaZn2", "atoms_within_4_Å_of_the_defect_or_described_below,_by_their_numbers_in_this_cell,_xyz_in_Å": "the vacant site: -1.44 -3.38 -0.80; H 167: 0.00 0.00 0.00; Ga 41: 0.25 0.65 1.45; In 1: -2.81 -3.97 -1.43; Zn 66: 0.48 0.34 -1.68; In 9: 0.23 -4.08 -0.48; Zn 54: -1.62 -1.68 0.02; O 115: 0.13 -2.21 0.41; O 161: -1.40 1.89 1.04; O 74: -0.69 1.93 -1.59; O 146: 1.86 -0.41 1.89; Zn 50: -2.33 1.37 -0.63; O 87: 2.03 1.45 -1.25; Zn 70: 2.15 -1.87 0.32; O 125: -2.54 -0.51 -1.28; O 129: 1.35 2.18 1.34; O 149: -3.74 -4.52 0.66; O 80: -2.88 -3.04 -3.36; O 103: -0.70 0.12 3.02; O 148: -2.99 -1.57 1.36; O 79: 0.06 -0.77 -3.13; O 162: -3.03 -6.09 -1.84; O 134: -1.13 -3.51 2.52; O 141: 0.26 -3.81 -3.69; O 111: 0.72 -5.84 -1.64; O 75: -4.74 -2.65 -1.14; O 151: 1.95 -2.97 -1.31; In 23: 3.17 1.06 0.98; Ga 40: 1.09 3.05 -1.34; Zn 61: -2.68 -4.56 2.30; In 33: -2.24 -0.94 -3.31; O 109: 3.60 -0.53 -0.29; O 85: 1.07 -5.44 1.06; O 158: -1.61 6.03 0.47; Zn 49: -1.84 -1.69 2.90; In 15: -1.04 5.90 -1.84; In 14: -4.76 -2.59 1.05", "about_this_form": ["A wider search in r²SCAN has since found a lower form at this site and charge.", "In r²SCAN this form's highest filled level lies over the conduction edge or within 0.3 eV of it, so in a larger cell the band may take its electrons.", "Its H is bonded as at charge +1, and metals nearby trap the two further electrons. Except in Ga-rich films with no In, such forms nearly always lie over their site's form at +1 in HSE06, even with the Fermi level at the conduction edge."], "atoms": [{"line": "O 1s of atom 115", "is": "the most changed O within 4 Å", "neighbours_(and_how_many_O_each_metal_has)": "Zn at 1.88 Å (3 O), Zn at 2.05 Å (5 O), In at 2.07 Å (4 O); H at 2.26 Å", "from_the_defect_Å": 2.26, "in_the_perfect_film": "Ga at 1.84 Å (5 O), Zn at 1.94 Å (4 O), Zn at 1.95 Å (4 O)", "moved_from_there_Å": 1.66, "initial-state_shift_in_r²SCAN_eV": -0.95, "of_which_the_change_from_the_perfect_film_eV": -0.82, "shift_with_the_hole_eV": {"r²SCAN": -1.43, "LAK": -1.54, "HSE06": -1.54}}, {"line": "Ga 2p of atom 41", "is": "the nearest metal to an H on metal", "neighbours": "O at 1.89, 1.91, 1.98 and 2.11 Å; H at 1.61 Å; nearest metal In at 2.99 Å", "from_the_defect_Å": 1.61, "in_the_perfect_film": "O at 1.84, 1.90, 1.90, 2.03 and 2.06 Å; nearest metal In at 3.00 Å", "moved_from_there_Å": 0.08, "initial-state_shift_in_r²SCAN_eV": 0.59, "of_which_the_change_from_the_perfect_film_eV": 0.36, "shift_with_the_hole_eV": {"r²SCAN": 0.33, "LAK": 0.35, "HSE06": 0.35}}, {"line": "In 3d of atom 1", "is": "a metal with a share of the trapped electrons", "neighbours": "O at 2.15, 2.16, 2.35 and 2.35 Å; nearest metal Zn at 2.96 Å", "from_the_defect_Å": 1.63, "in_the_perfect_film": "O at 2.09, 2.10, 2.10, 2.21 and 2.22 Å; nearest metal In at 3.23 Å", "moved_from_there_Å": 0.49, "s_electrons_gained_in_r²SCAN": 0.15, "initial-state_shift_in_r²SCAN_eV": 0.28, "of_which_the_change_from_the_perfect_film_eV": 0.35, "shift_with_the_hole_eV": {"r²SCAN": -0.41, "LAK": -0.41, "HSE06": -0.46}}, {"line": "In 3d of atom 9", "is": "a metal with a share of the trapped electrons", "neighbours": "O at 2.07, 2.17, 2.21 and 2.23 Å; nearest metal Zn at 3.04 Å", "from_the_defect_Å": 1.83, "in_the_perfect_film": "O at 2.02, 2.10, 2.12 and 2.18 Å; nearest metal Zn at 3.18 Å", "moved_from_there_Å": 0.35, "s_electrons_gained_in_r²SCAN": 0.05, "initial-state_shift_in_r²SCAN_eV": 0.07, "of_which_the_change_from_the_perfect_film_eV": -0.24, "shift_with_the_hole_eV": {"r²SCAN": -0.55, "LAK": -0.61, "HSE06": -0.59}}], "other_atoms_within_4_Å": {"columns": "the atom (and its neighbours), its distance from the defect in Å, its initial-state shift in r²SCAN, and the change in that from the perfect film, in eV", "rows": ["Zn 66 (3 O and 1 H, was 4 O) 1.78 0.60 0.75", "Zn 54 (3 O, was 4 O) 1.90 0.46 0.77", "O 161 (In2GaZn) 2.57 0.44 0.07", "O 74 (InGaZn2) 2.59 -0.14 -0.06", "O 146 (In2GaZn) 2.69 0.02 -0.06", "Zn 50 (4 O) 2.78 0.42 0.02", "O 87 (In2GaZn) 2.79 -0.01 0.03", "Zn 70 (5 O, was 4 O) 2.87 -0.43 -0.41", "O 125 (In2Zn2) 2.88 0.30 0.05", "O 129 (In2Ga) 2.89 0.10 -0.04", "O 149 (In3Zn) 2.96 0.17 0.11", "O 80 (In3Zn) 2.96 -0.08 -0.09", "O 103 (In2GaZn) 3.10 0.82 0.03", "O 148 (InZn2, was InZn3) 3.22 -0.38 -0.21", "O 79 (In2Zn2) 3.22 0.25 0.00", "O 162 (In4) 3.31 -0.17 -0.07", "O 134 (InZn2) 3.34 -0.66 -0.08", "O 141 (In3) 3.38 -0.49 -0.07", "O 111 (In4) 3.38 0.03 -0.01", "O 75 (In3Zn) 3.40 0.16 -0.05", "O 151 (In2Zn2) 3.45 -0.38 -0.73", "In 23 (6 O) 3.48 -0.14 -0.06", "Ga 40 (5 O) 3.51 0.11 -0.10", "Zn 61 (4 O) 3.54 0.14 0.03", "In 33 (6 O) 3.59 0.05 -0.02", "O 109 (In2Zn2) 3.65 -0.26 -0.07", "O 85 (In2Zn2) 3.74 -0.06 -0.32", "O 158 (In3Zn) 3.77 -0.16 -0.06", "Zn 49 (4 O) 3.83 0.03 -0.15", "In 15 (6 O) 3.84 -0.04 0.04", "In 14 (5 O) 3.89 0.14 -0.08"]}, "initial-state_shifts_in_r²SCAN_of_the_cell's_95_O": {"mean_change_from_the_perfect_film_of_the_21_within_4_Å_eV": -0.12, "greatest_eV": {"here": 0.82, "at_the_same_sites_in_the_perfect_film": 0.79}, "number_over_+0.8_eV": {"here": 1, "at_the_same_sites_in_the_perfect_film": 0}}, "rough_addition_to_the_shifts_beside_the_defect_if_it_were_alone,_with_no_background_or_free_carriers,_as_a_point_charge_in_the_film's_calculated_static_permittivity_eV": -0.18, "mean_seconds_for_one_hole_on_16_vCPUs,_with_the_last_two_starting_from_r²SCAN's_orbitals": {"the start in PBEsol": 203, "r²SCAN": 342, "LAK": 420, "HSE06": 2283}, "run_times": ["r²SCAN ground state, with core levels and field gradients, in VASP, 2 runs (168 atoms): 487 to 543 s each on 16 vCPUs (AMD EPYC, Intel Xeon).", "single points with a core hole in r²SCAN, then LAK, then HSE06, in VASP, 4 runs (168 atoms): 2,780 to 3,832 s each on 16 vCPUs (AMD EPYC).", "LAK ground state, with core levels and field gradients, in VASP (168 atoms): 626 s on 16 vCPUs (AMD EPYC).", "HSE06 ground state, with core levels and field gradients, in VASP (168 atoms): 3,335 s on 16 vCPUs (AMD EPYC)."]}